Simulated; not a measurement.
{"formula": "PbAl2Cl8", "space_group": "C2/c", "property": "refractive index and optical absorption", "method": {"name": "r²SCAN with spin–orbit coupling, by independent particles, with the shift that would give HSE06's gap without the coupling, and without excitons, local fields or phonons", "program": "dft", "known_error": "In our tests it missed 15 measured gaps of compounds of Tl, Pb or Bi by 0.4 eV on average, mostly too low, and eight refractive indices were 4% too high."}, "notes": ["Each transition is smeared by 0.1 eV, which limits how well an onset is placed.", "Local fields would lower the index and the absorption most for light polarised perpendicular to its chains.", "In our tests on five halides of Tl or Pb, HSE06's gap with the coupling was 0.4 to 1.0 eV narrower than the measured one.", "The remaining notes are on the crystal's structure and ground state.", "Without spin–orbit coupling, the gap in r²SCAN+rVV10 of a halide of Tl or Pb is typically about 10% too narrow.", "With spin–orbit coupling a gap in r²SCAN+rVV10 is usually too narrow, so it needn't be nearer the real one than the gap without."], "caution": "The crystal's structure or ground state is in some doubt; see the notes after the results.", "values": {"refractive_index_at_long_wavelengths": 1.78, "electronic_permittivity": 3.18, "refractive_index_at_589_nm": 1.82, "refractive_index_at_589_nm_by_polarisation": {"nearly perpendicular to the ab plane": 1.81, "at 5° from a": 1.82, "along b": 1.83}, "birefringence_at_long_wavelengths": 0.018, "birefringence_at_589_nm": 0.021, "abbe_number": 28, "onset_of_direct_absorption_at_1_per_μm_eV": 4.49, "onset_above_band_gap_eV": 0.03, "onset_of_direct_absorption_at_10_per_μm_eV": 4.63, "direct_absorption_at_589_nm_per_μm": 0, "efficiency_of_an_ideal_solar_cell_0.5_μm_thick_by_direct_absorption_percent": 0.0}, "structure": {"cell": {"a": 16.411, "b": 8.975, "c": 11.045, "beta": 132.28}, "sites": [["Pb", "4e", 0, 0.0351, 0.25], ["Al", "8f", 0.0983, 0.2678, 0.0532], ["Cl", "8f", 0.0676, 0.1732, 0.6205], ["Cl", "8f", 0.1499, 0.2552, 0.2913], ["Cl", "8f", 0.111, 0.4821, -0.0073], ["Cl", "8f", 0.1933, 0.1063, 0.0454]], "relaxed_in": "r²SCAN+rVV10", "starting_structure": "a calculated one from the Alexandria database"}, "ground_state": {"method": "r²SCAN+rVV10", "program": "dft", "energy_above_hull_meV_per_atom": 20, "magnetic_order": "none"}, "notes_on_the_results": {"notes": ["Every transition is moved up by 0.69 eV, which without the coupling would make the least direct gap 5.34 eV, as in HSE06. The coupling narrows r²SCAN's least direct gap by 0.85 eV, to 3.79 eV, which the shift makes 4.48 eV. It narrows r²SCAN's band gap by 0.87 eV, and the same change turns the 5.33 eV in HSE06 into 4.46 eV.", "The polarisations' onsets lie close together: their spread, from where one reaches 1 per μm to where all do, is 0.02 eV.", "Up to 11 eV, the mean ε₂, smoothed by 0.1 eV, has peaks of 1.8 at 5.0 eV, 1.5 at 5.6 eV and 2.6 at 6.9 eV.", "Without the coupling, by the same functional and shift, absorption would reach 1 per μm at 5.36 eV, which is 0.03 eV above its band gap of 5.33 eV; the spread between polarisations would be 0.20 eV; the index at 589 nm would be 1.80; the Abbe number would be 33.8; a film's efficiency would be 0.0%.", "The remaining notes are on the crystal's structure and ground state.", "The crystal's relaxation moved far from the starting structure.", "Started from a learned potential's guess instead, DFT relaxes the crystal into another form, with space group C2/c and 28.29 Å³ per atom, which is 16 meV per atom lower.", "The crystal lies 20 meV per atom above another structure of this formula, one built by analogy with a form of SrAl₂Cl₈, in space group P2/c."]}, "run_times": {"this_property": ["r²SCAN single point (22 atoms, 18 k-points): 18 s on 4 vCPUs (Intel Xeon).", "r²SCAN single point (22 atoms, 72 k-points): 18 s on 16 vCPUs (Intel Xeon).", "r²SCAN single point with band energies, 2 runs (22 atoms, 18 k-points): 5 s (bands at 12 k-points) and 8 s (bands at 47 k-points) on 16 vCPUs (AMD EPYC).", "HSE06 single point with band energies (22 atoms, 16 k-points, bands at 5 k-points): 31 s on 32 vCPUs (Intel Xeon).", "r²SCAN+SOC single point with band energies (22 atoms, 18 k-points, with a search for the band edges over many further k-points): 18 s on 16 vCPUs (AMD EPYC).", "r²SCAN+SOC single point with independent-particle optics (22 atoms, 45 k-points, 360-point k-mesh for the optics, 368 bands): 10 min on 16 vCPUs (AMD EPYC).", "r²SCAN single point with independent-particle optics (22 atoms, 45 k-points, 360-point k-mesh for the optics, 184 bands): 48 s on 16 vCPUs (AMD EPYC).", "r²SCAN single point with independent-particle optics (22 atoms, 32 k-points, 16-point k-mesh for the optics, 184 bands, k·p interpolation between the k-points): 3.0 min on 4 vCPUs (Intel Xeon).", "Together these used 3.6 vCPU-hours."]}}